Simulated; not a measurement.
{"formula": "KSbPo2", "space_group": "C2/c", "property": "effective masses", "method": {"name": "r²SCAN+rVV10 without spin–orbit coupling or phonons, as the bare bands' conductivity masses, averaged over each edge's carriers at 300 K", "program": "The DFT code and BoltzTraP2 26.3.1"}, "notes": ["A carrier's mass is the harmonic mean over directions.", "The distance to the next band is the least at one k-point, among the states within 0.1 eV of the edge.", "Spin–orbit coupling on its heavy atoms can change the masses markedly.", "Coordinates of k are in the reciprocal axes of the conventional cell.", "The remaining notes are on the crystal's structure and ground state.", "Nearly all the compounds of Po from which the hull is built are copies of like elements' compounds, so a missing competing phase is likelier than usual.", "The ground state's two gaps alone don't show whether spin–orbit coupling has inverted the bands.", "Without spin–orbit coupling, the gap in r²SCAN+rVV10 of a compound of Pb, Bi or Po can be far wider than the real one, as it is in PbTe and Bi₂Te₃.", "With spin–orbit coupling a gap in r²SCAN+rVV10 is usually too narrow, unless the bands are inverted, so it needn't be nearer the real one than the gap without."], "caution": "Some of these results are doubtful; see the notes after them.", "structure": {"cell": {"a": 9.066, "b": 10.508, "c": 7.928, "beta": 120.45}, "sites": [["K", "4e", 0, 0.1643, 0.25], ["Sb", "4e", 0, 0.579, 0.25], ["Po", "8f", 0.239, 0.4113, 0.2167]], "relaxed_in": "r²SCAN+rVV10", "starting_structure": "a guess, made by putting other elements into another crystal's structure, with its cell estimated from like compounds, by learned potentials and a fit to DFT's volumes"}, "values": {"electron_mass_mₑ": 0.34, "electron_masses_by_direction_mₑ": {"at 10° from a": 0.18, "along b": 0.35, "at 10° from the normal to the ab plane": 1.9}, "electron_density_of_states_mass_mₑ": 0.77, "effective_density_of_conduction_states_at_300_K_per_cm3": 1.7e+19, "conduction_bottom_at": "near k = (0.88, 0, −0.63)", "distance_to_the_next_conduction_band_eV": 0.05, "hole_mass_mₑ": 0.85, "hole_masses_by_direction_mₑ": {"at 11° from the normal to the ab plane": 0.45, "at 11° from a": 0.86, "along b": 6.3}, "hole_density_of_states_mass_mₑ": 1.9, "effective_density_of_valence_states_at_300_K_per_cm3": 6.6e+19, "valence_top_at": "near k = (0.22, 1, −0.22)", "distance_to_the_next_valence_band_eV": 0.04}, "ground_state": {"method": "r²SCAN+rVV10", "program": "dft", "energy_above_hull_meV_per_atom": 48, "magnetic_order": "none"}, "notes_on_the_results": {"notes": ["Spin–orbit coupling may invert these bands, which would make these masses false.", "The remaining notes are on the crystal's structure and ground state.", "Another structure of this formula, one built by analogy with a form of NaSbTe₂, in space group R-3m, lies 21 meV per atom below the crystal."], "on_the_method": {"known_error": "Spin–orbit coupling takes much of this crystal's gap, so these masses can be far off, which our tests don't cover."}}, "run_times": {"this_property": ["r²SCAN+rVV10 single point with band energies, 6 runs (8 atoms, 80 k-points): from 28 s (bands at 52 k-points) to 76 s (bands at 320 k-points) on 16 vCPUs (Intel Xeon), summing to 4.7 min.", "r²SCAN+rVV10 single point with band energies (8 atoms, 80 k-points, bands at 2 k-points): 36 s on 4 vCPUs (Intel Xeon).", "BoltzTraP2, band interpolation and Boltzmann transport (8 atoms, 5 bands, 801 irreducible k-points): 23 s on 4 vCPUs (AMD EPYC).", "Together these used 79 vCPU-minutes."]}}